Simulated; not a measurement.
{"formula": "ScRh6P4", "space_group": "P-6", "property": "surface energy and work function", "of": {"face": "(2 0 -2 1)", "terminations": ["P, with Rh at 0.13 Å beneath it as cut", "P, with RhP2 at 0.21 Å beneath it as cut"]}, "method": {"name": "r²SCAN on a slab", "program": "dft", "known_error": "In our r²SCAN tests, work functions were 0.2 eV too low on average and up to 0.7 (37 faces of 16 crystals), and five elements' mean surface energies within 21% of measurement; compounds' are untested."}, "notes": ["The surface stress is rough: in our test on one face of a metal, it went from 0.8 to 1.9 N/m with the mesh and the thickness.", "The cut breaks 18.2 Rh–P (2.23 to 2.74 Å), 15.1 Rh–Rh (2.80 to 2.90 Å), 7.6 Sc–Rh (2.98 to 3.23 Å), 4.5 Sc–P (2.87 Å) and 1.5 Sc–Sc (3.68 Å) bonds per nm², for the two new faces together.", "The slab's two sides differ, so its energy and stress are their means, and any pair of numbers is in the order of the terminations.", "The slab is bare and stoichiometric. A learned potential (PET-OMat) chose its cut and starting positions, from which r²SCAN relaxed it, with its middle held. A reconstruction may have been missed, and no other thickness was tried."], "caution": "The crystal's structure or ground state is in some doubt; see the notes after the results.", "values": {"mean_surface_energy_J_per_m2": 1.51, "work_function_eV": [4.65, 4.68], "mean_tensile_surface_stress_averaged_over_directions_N_per_m": 2.8, "outer_atoms_move_out_from_slab_middle_A": [{"P": -0.17}, {"P": -0.01}]}, "structure": {"cell": {"a": 6.949, "c": 3.683}, "sites": [["Sc", "1a", 0, 0, 0], ["Rh", "3j", 0.4947, 0.066, 0], ["Rh", "3k", 0.1738, 0.7842, 0.5], ["P", "1c", "1/3", "2/3", 0], ["P", "3k", 0.3649, 0.1703, 0.5]], "relaxed_in": "r²SCAN", "starting_structure": "a calculated one from the Materials Project", "slab": {"atoms": 55, "thickness_A": 11.7, "surface_cell": {"a": 6.95, "b": 10.13, "gamma": 69.9}}}, "ground_state": {"method": "r²SCAN", "program": "dft", "energy_above_hull_meV_per_atom": 46, "magnetic_order": "none"}, "notes_on_the_results": {"notes": ["The remaining notes are on the crystal's structure and ground state.", "Learned potentials relaxed some other structures of this formula and put them higher, and DFT didn't calculate them, so one may still be lower."]}, "run_times": {"this_property": ["The learned potential PET-OMat, first guess at the structure, which DFT may not use (11 atoms): 8 s on 4 vCPUs (Intel Xeon).", "The learned potential PET-OMat, screening and relaxations of candidate slabs, 3 runs (at most 112 atoms): from 28 s (1 face) to 4.8 min (12 faces) on 16 vCPUs (AMD EPYC), summing to 6.3 min.", "r²SCAN relaxation in a fixed cell, 3 runs (cell with vacuum): from 53 s (33 atoms, 36 k-points, 7 steps) to 2.0 min (55 atoms, 24 k-points, 7 steps) on 16 vCPUs (Intel Xeon), summing to 4.3 min.", "r²SCAN relaxation in a fixed cell (22 atoms, 60 k-points, cell with vacuum, 7 steps): 3.3 min on 4 vCPUs (Intel Xeon 6975P-C).", "r²SCAN single point, 5 runs: from 11 s (11 atoms, 1,152 k-points) to 4.4 min (55 atoms, 48 k-points, cell with vacuum) on 16 vCPUs, summing to 7.8 min.", "r²SCAN single point, 3 runs: from 1.8 min (11 atoms, 1,320 k-points) to 4.9 min (11 atoms, 1,344 k-points) on 4 vCPUs (Intel Xeon), summing to 8.8 min.", "Together these used 5.7 vCPU-hours.", "These runs were for 4 cuts of its faces together."]}}